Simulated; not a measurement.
{"formula": "Na4YNp3Se8", "space_group": "R-3m", "property": "refractive index and optical absorption", "method": {"name": "r²SCAN+rVV10 by independent particles, moved to HSE06's gap, without excitons, local fields, phonons or spin–orbit coupling", "program": "dft", "known_error": "We have no test on magnets, and in our tests on 54 other crystals with direct gaps over 1.2 eV, it missed the refractive index measured below the gap by 3% on average."}, "notes": ["Spin–orbit coupling, which is left out, splits a partly filled f shell, and may change the gap and this spectrum markedly.", "The onsets share the error of HSE06's gap. We have no test on such magnets, and in our tests on four magnetic dioxides of actinides HSE06 missed the measured gap by 0.3 eV on average.", "The remaining notes are on the crystal's structure and ground state.", "A partly filled 5f shell has several states in r²SCAN, and a calculation can end in one that is up to 0.1 eV per atom above the lowest, with another gap and another ranking of the magnetic orders.", "The ground state's moments on neptunium are the spins alone, without the orbital moments that spin–orbit coupling brings. The real moments on neptunium, and their order, may be quite different, or they may vanish.", "r²SCAN puts the filled 5f levels of neptunium too high and the empty ones too low, so the real gap may be much wider than r²SCAN's.", "r²SCAN+rVV10 can choose the wrong magnetic order, or give one to a crystal that really has none."], "caution": "Some of these results are doubtful; see the notes after them.", "values": {"refractive_index_at_long_wavelengths": 2.49, "electronic_permittivity": 6.19, "refractive_index_at_589_nm": 3.01, "refractive_index_at_589_nm_by_polarisation": {"across c": 3.27, "along c": 2.42}, "birefringence_at_long_wavelengths": 0.342, "birefringence_at_589_nm": 0.848, "abbe_number": null, "onset_of_direct_absorption_at_1_per_μm_eV": 1.91, "onset_above_band_gap_eV": 0.24, "onset_of_direct_absorption_at_10_per_μm_eV": 2.2, "direct_absorption_at_589_nm_per_μm": 8.1, "efficiency_of_an_ideal_solar_cell_0.5_μm_thick_by_direct_absorption_percent": 23.7}, "structure": {"cell": {"a": 8.428, "c": 20.504}, "sites": [["Na", "3a", 0, 0, 0], ["Na", "9e", 0.5, 0, 0], ["Y", "3b", 0, 0, 0.5], ["Np", "9d", 0.5, 0, 0.5], ["Se", "6c", 0, 0, 0.246], ["Se", "18h", 0.1635, 0.8365, 0.5788]], "relaxed_in": "r²SCAN+rVV10", "starting_structure": "a calculated one from the Alexandria database"}, "ground_state": {"method": "r²SCAN+rVV10", "program": "dft", "energy_above_hull_meV_per_atom": 1, "magnetic_order": "ferromagnetic", "kind_of_order_is_decided_in_this_method": false}, "notes_on_the_results": {"notes": ["Every transition is moved up by 0.98 eV, which makes the least direct gap 1.67 eV, as in HSE06. That is also its band gap. The calculated cell is nearly 4 copies of a smaller one, whose bands it folds together, so the least direct gap here may be an indirect gap of that smaller cell.", "The transition across r²SCAN+rVV10's least direct gap, at Γ in this cell's folded zone, is weak: its Kane energy 2|p|²/m is 0.08 eV, as a mean over polarisations (0.11 across c and 0.00 along c). Several states lie at each end, and the Kane energy is summed over those at one end. The first transition at that point whose mean Kane energy is 1 eV or more lies 0.31 eV higher.", "Some polarisation reaches 1 per μm at 1.86 eV, and at 2.06 eV all of them do, a spread of 0.20 eV. By axis, it is first reached at 1.86 eV across c and 2.06 eV along c.", "Up to 9 eV, the mean ε₂, smoothed by 0.1 eV, has peaks of 4.8 at 2.5 eV, 3.2 at 3.1 eV, 6.7 at 5.3 eV and 8.2 at 7.7 eV.", "Light of 589 nm lies above the direct gap, so the index there is the real part of a complex one, which we haven't tested and which can change fast with the wavelength. The mean index doesn't rise from 656 nm to 486, where it is 2.89 and 2.57, so it has no Abbe number.", "Sunlight (AM1.5G) offers 23.5 mA/cm² above the band gap of 1.67 eV, of which a film 500 nm thick on a mirror, with no reflection at its front, absorbs 18.9. With only the radiative loss of a perfect absorber with that gap, a film's efficiency would be 23.7%. That is as uncertain as the absorption near the edge.", "The shift exceeds the gap that it corrects, so the strength of the absorption near the edge is uncertain. Where that absorption is strong, the index is uncertain too, even at long wavelengths. In a magnet one shift for all transitions is crude, and those within an ion's own shell, which colour many such crystals, are missing. With Np, spin–orbit coupling could lower the edge by anything from almost nothing to about 1.2 eV, and no value from this spectrum is corrected for that. If p, d or f levels of Np form a band edge, spin–orbit coupling mixes them, which can brighten a weak or forbidden transition, though not one that parity forbids, and can shrink the spread between polarisations. r²SCAN+rVV10 misplaces the f levels of Np, so the transitions from or to them are unreliable.", "The remaining notes are on the crystal's structure and ground state.", "The magnetic order is undecided, since the lowest states are too close to rank with confidence.", "The gap depends on the order: in r²SCAN+rVV10 and on the same k-points, another state, with opposed spins and no net moment, has a gap that is 0.15 eV wider."]}, "run_times": {"this_property": ["HSE06 single point with band energies, 2 runs (16 atoms, 16 k-points, bands at 2 k-points, spin-polarised): 7.7 to 28 min each on 16 vCPUs.", "PBEsol+U single point, 2 runs (16 atoms, 9 k-points, spin-polarised): 48 s to 11 min each on 4 vCPUs (Intel Xeon).", "PBEsol+U search for the lowest filling of the orbitals (16 atoms, 9 k-points, spin-polarised, light settings): 2.8 min on 4 vCPUs (Intel Xeon).", "r²SCAN+rVV10 single point with independent-particle optics, 2 runs (16 atoms, 98 k-points, spin-polarised): 12 min (1 k-point for the optics, 66 empty bands) and 15 min (117 empty bands, k·p interpolation between the k-points) on 16 vCPUs (Intel Xeon).", "Together these used 18 vCPU-hours."]}}